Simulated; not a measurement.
{"formula": "C14H12CdN4O2S2", "space_group": "P-1", "property": "relaxed structure and formation energy", "method": {"name": "r²SCAN+rVV10", "program": "dft", "known_error": "On molecular and organic crystals with hydrogen in our tests, none with a Hubbard U, it put 14 formation energies 0.1 eV per atom below their measured enthalpies, and made volumes 5% too small, on average. Its competing phases and elements may have used any of our builds. Put on one zero, their energies agreed within 0.13 meV per atom in nine of ten, but about one magnetic run in fifty ended in another state."}, "notes": ["The hull is built from a list of measured and predicted phases of these elements, in the same method. Most of those were relaxed by a learned potential and then loosely by DFT, which in a few left the potential's cell as it was.", "The formation energy leaves out zero-point energy, which matters with so much hydrogen.", "The cohesive energy is relative to free atoms, and not to free molecules.", "An organic compound can lie far above the hull and still keep, since its bonds change only over high barriers.", "The groups are judged by their atoms' distances, and leave out bonds to metals.", "A label such as C1 counts that element's sites, in the structure's order.", "The formation energy is relative to hcp Cd, graphite, O₂ molecules, N₂ molecules, H₂ molecules and orthorhombic S₈.", "Our list of phases has no other structure of this formula, so none was compared.", "In a crystal of molecules, the gap in r²SCAN+rVV10 was typically 35 to 45% narrower than by G₀W₀ in our tests."], "structure": {"cell": {"a": 8.351, "b": 9.727, "c": 10.595, "alpha": 101.21, "beta": 108.76, "gamma": 93.96}, "sites": [["Cd", "2i", 0.186, 0.1723, 0.4113], ["C", "2i", 0.0217, 0.7556, 0.8731], ["C", "2i", 0.1125, 0.3739, 0.209], ["C", "2i", 0.1252, 0.9836, 0.8781], ["C", "2i", 0.1297, 0.8718, 0.4654], ["C", "2i", 0.1477, 0.7554, 0.996], ["C", "2i", 0.2061, 0.518, 0.4398], ["C", "2i", 0.2599, 0.9903, 0.9981], ["C", "2i", 0.2707, 0.8747, 0.0578], ["C", "2i", 0.2638, 0.3337, 0.7353], ["C", "2i", 0.2896, 0.3389, 0.2133], ["C", "2i", 0.3682, 0.383, 0.1281], ["C", "2i", 0.3937, 0.7303, 0.7681], ["C", "2i", 0.4709, 0.6526, 0.8624], ["C", "2i", 0.483, 0.7729, 0.6891], ["O", "2i", 0.0854, 0.4911, 0.1556], ["O", "2i", 0.1011, 0.394, 0.3438], ["N", "2i", 0.0098, 0.8681, 0.8168], ["N", "2i", 0.0528, 0.8439, 0.5342], ["N", "2i", 0.1742, 0.3841, 0.791], ["N", "2i", 0.3616, 0.2608, 0.3014], ["H", "2i", 0.017, 0.4709, 0.8311], ["H", "2i", 0.1092, 0.0718, 0.8282], ["H", "2i", 0.1501, 0.6643, 0.041], ["H", "2i", 0.178, 0.6116, 0.3994], ["H", "2i", 0.1729, 0.5247, 0.5319], ["H", "2i", 0.3033, 0.443, 0.0559], ["H", "2i", 0.3541, 0.0841, 0.0428], ["H", "2i", 0.2667, 0.7575, 0.7544], ["H", "2i", 0.3418, 0.5085, 0.4632], ["H", "2i", 0.3752, 0.8757, 0.1509], ["H", "2i", 0.4056, 0.619, 0.9268], ["H", "2i", 0.43, 0.8357, 0.6155], ["S", "2i", 0.2428, 0.9058, 0.372], ["S", "2i", 0.3977, 0.2661, 0.6637]], "relaxed_in": "r²SCAN+rVV10", "before_relaxation": {"source": "a measured one from the Crystallography Open Database", "space_group": "P-1", "cell": {"a": 8.598, "b": 9.946, "c": 10.658, "alpha": 100.46, "beta": 108.91, "gamma": 92.65}, "sites": [["Cd", "2i", 0.1898, 0.1774, 0.4247], ["C", "2i", 0.0177, 0.7495, 0.8587], ["C", "2i", 0.1097, 0.3742, 0.2186], ["C", "2i", 0.1139, 0.97, 0.8606], ["C", "2i", 0.1248, 0.8728, 0.4599], ["C", "2i", 0.1353, 0.7526, 0.9843], ["C", "2i", 0.2054, 0.518, 0.4444], ["C", "2i", 0.2369, 0.9787, 0.984], ["C", "2i", 0.246, 0.8682, 0.0455], ["C", "2i", 0.274, 0.3407, 0.7421], ["C", "2i", 0.2798, 0.3384, 0.2187], ["C", "2i", 0.3544, 0.3809, 0.1332], ["C", "2i", 0.418, 0.738, 0.7724], ["C", "2i", 0.4936, 0.6595, 0.862], ["C", "2i", 0.4996, 0.7792, 0.6907], ["O", "2i", 0.0791, 0.4891, 0.1632], ["O", "2i", 0.1048, 0.3969, 0.3547], ["N", "2i", 0.0082, 0.8566, 0.798], ["N", "2i", 0.036, 0.8375, 0.5109], ["N", "2i", 0.1919, 0.3954, 0.7957], ["N", "2i", 0.3511, 0.2576, 0.3046], ["H", "2i", 0.0101, 0.487, 0.8343], ["H", "2i", 0.1043, 0.0457, 0.8197], ["H", "2i", 0.1389, 0.678, 0.0262], ["H", "2i", 0.1759, 0.5968, 0.4052], ["H", "2i", 0.1878, 0.5301, 0.53], ["H", "2i", 0.3026, 0.4358, 0.0736], ["H", "2i", 0.3116, 0.0576, 0.0245], ["H", "2i", 0.3136, 0.7635, 0.7663], ["H", "2i", 0.3199, 0.5081, 0.4578], ["H", "2i", 0.3274, 0.8717, 0.1289], ["H", "2i", 0.4422, 0.6333, 0.9197], ["H", "2i", 0.4491, 0.834, 0.6306], ["S", "2i", 0.255, 0.9199, 0.3881], ["S", "2i", 0.3994, 0.2652, 0.6679]]}}, "values": {"formation_energy_eV_per_atom": -0.103, "energy_above_hull_meV_per_atom": 262, "cohesive_energy_eV_per_atom": 4.91, "band_gap_eV": 3.02, "gap_is_direct": false, "least_direct_gap_eV": 3.08, "density_g_per_cm3": 1.87, "volume_Å3_per_atom": 11.3, "magnetic_order": "none", "covalent_groups_of_non_metals_per_formula_unit": {"C12H12N2O2": 1, "CNS": 2}, "dimensions_of_bonding": 0, "is_polar": false, "nearest_neighbours_Å": {"O–H": 0.99, "C–H": 1.08, "C–N": 1.17, "C–O": 1.37, "C–S": 1.63, "Cd–N": 2.25}, "neighbours": {"Cd": "3 N (1 at 2.25, 1 at 2.36 and 1 at 2.38 Å), 1 O at 2.48 Å and 2 S at 2.63 and 2.65 Å [CdN₃OS₂ octahedron, angles 67 to 102°]", "C1 and C10": "1 N at 1.34 Å and 2 C at 1.39 to 1.53 Å", "C2": "2 O at 1.37 and 1.44 Å and 2 C at 1.53 Å", "C3 and C14": "1 H at 1.09 Å, 1 N at 1.33 to 1.34 Å and 1 C at 1.39 Å (N–C–C 122°)", "C4 and C9": "1 N at 1.17 Å and 1 S at 1.63 to 1.65 Å (N–C–S 177°)", "C5, C7, C8, C11, C12 and C13": "1 H at 1.08 Å and 2 C at 1.39 Å (C–C–C 118 to 120°)", "C6": "3 H at 1.09 Å and 1 O at 1.44 Å", "O1": "1 H at 0.99 Å and 1 C at 1.37 Å", "O2": "2 C at 1.44 Å (115° apart) and 1 Cd at 2.48 Å", "N1 and N4": "2 C at 1.33 to 1.34 Å (119 to 120° apart) and 1 Cd at 2.36 to 2.38 Å", "N2": "1 C at 1.17 Å and 1 Cd at 2.25 Å (C–N–Cd 153°)", "N3": "1 C at 1.17 Å", "H1": "1 O at 0.99 Å, facing 1 N at 1.73 Å (O–H···N 172°)", "H2, H3, H4, H5, H6, H7, H8, H9, H10, H11 and H12": "1 C at 1.08 to 1.09 Å", "S1 and S2": "1 C at 1.63 to 1.65 Å and 1 Cd at 2.63 to 2.65 Å (C–S–Cd 90 to 99°)"}, "lowest_mixture_of_other_formulas": [{"formula": "C", "share_of_atoms": 0.362}, {"formula": "NH4CH2O2N", "space_group": "Ibam", "share_of_atoms": 0.314, "formation_energy_eV_per_atom": -0.731, "structure_is_from": "the Materials Project"}, {"formula": "(NH4)2S", "space_group": "Fm-3m", "share_of_atoms": 0.183, "formation_energy_eV_per_atom": -0.377, "structure_is_from": "OQMD"}, {"formula": "CdS", "space_group": "P6_3mc", "share_of_atoms": 0.057, "formation_energy_eV_per_atom": -0.786, "structure_is_from": "the Materials Project"}, {"formula": "C3H6N6", "space_group": "P2_1/c", "share_of_atoms": 0.048, "formation_energy_eV_per_atom": -0.23}, {"formula": "(NH4)2S5", "space_group": "P2_1/c", "share_of_atoms": 0.036, "formation_energy_eV_per_atom": -0.3, "structure_is_from": "the Materials Project"}], "energy_above_that_mixture_meV_per_atom": 262}, "measured": ["Measured at 295 K: a = 8.598 Å, b = 9.946 Å, c = 10.658 Å, α = 100.46°, β = 108.91° and γ = 92.65° (Nawrot et al., CrystEngComm, 2016; COD 7224448). The relaxed volume is 6.1% smaller. In the measured cell, the relaxed fractional coordinates put every atom but H within 0.24 Å of its measured place, and every H within 0.41 Å. A measured place of H is often rough, above all where it was found with X-rays, which hardly see H and put it too near the atom that it is bonded to. One C atom's nearest N in the measured crystal lies at 1.14 Å, and in the relaxed one those two lie 1.17 Å apart. Either the calculation or the measurement may be at fault, since published coordinates are often much less sure than the cell."], "notes_on_the_results": {"notes": ["DFT reaches this structure both by itself and after a learned potential has taken the relaxation's first steps. No distortion of lower symmetry was looked for, except any that an order of spins or orbitals brings, so the crystal may be unstable against one.", "Its volume ends 6% smaller than in the measured structure from which it began. The calculation leaves out thermal and zero-point expansion.", "The strongest bonds, judged by their lengths, form separate Cd₂C₂₈O₄N₈H₂₄S₄ groups, and the shortest contact between those is N–H at 1.73 Å. Between atoms other than H it is O–N at 2.72 Å.", "No moments survive from a start with parallel spins.", "The band gap is indirect, from the zone-boundary point k = (0, 0, 0.5) to the zone-boundary point k = (0.5, 0.5, −0.5). The least direct gap lies at the zone-boundary point k = (0.5, 0.5, −0.5). Here k is in the reciprocal axes of the conventional cell."]}, "run_times": {"relaxation_and_ground_state": ["The learned potential PET-MAD, first guess at the structure, which DFT may not use (70 atoms): 46 s on 4 vCPUs (AMD EPYC).", "r²SCAN+rVV10 single point, 2 runs (70 atoms, 18 k-points, spin-polarised): 40 to 58 s each on 16 vCPUs (Intel Xeon).", "r²SCAN+rVV10 relaxation, 5 runs (70 atoms): from 30 s (18 k-points, 2 steps) to 2.4 min (18 k-points, 16 steps) on 16 vCPUs (Intel Xeon), summing to 6.2 min.", "r²SCAN+rVV10 single point with band energies, 3 runs (70 atoms, 18 k-points): from 25 s (bands at 15 k-points) to 53 s (bands at 70 k-points) on 16 vCPUs (Intel Xeon), summing to 2.1 min.", "Together these used 2.7 vCPU-hours."]}}